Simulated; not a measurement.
{"formula": "Y4Bi3Sb", "space_group": "P2/c", "property": "relaxed structure and formation energy", "method": {"name": "r²SCAN+rVV10", "program": "our DFT code"}, "notes": ["A learned potential took the relaxation's first steps, and DFT finished it. No distortion of lower symmetry was looked for, except any that an order of spins or orbitals brings, so the crystal may be unstable against one.", "The values with spin–orbit coupling rest on a further run, with no atom moved. All the others leave it out. In our tests on six compounds, our DFT code and VASP differed by 0.01 eV per atom on average in the coupling's effect on the formation energy.", "The hull is built from a list of measured and predicted phases of these elements, in the same method. Most of those were relaxed by a learned potential and then loosely by DFT, which in a few left the potential's cell as it was.", "In our tests the cohesive energies of 22 transition metals missed by 0.4 eV per atom on average, and a compound carries its elements' errors in proportion.", "Without spin–orbit coupling, which lowers free atoms of Tl, Pb, Bi and Po, the cohesive energy is too high.", "The states at the Fermi level are averaged over about 0.1 eV.", "A label such as Y1 counts that element's sites, in the structure's order.", "The formation energy is relative to hcp Y (ferromagnetic in r²SCAN+rVV10, unlike the real metal; the moments lower that metal by about 40 meV per Y atom), rhombohedral Bi and rhombohedral Sb.", "Our list of phases has no other structure of this formula, so none was compared."], "structure": {"cell": {"a": 7.674, "b": 8.86, "c": 7.673, "beta": 109.48}, "sites": [["Y", "4g", 0.2513, 0.1272, 0.0022], ["Y", "4g", 0.2538, 0.3771, 0.4996], ["Bi", "2e", 0, 0.1251, 0.25], ["Bi", "2e", 0, 0.6248, 0.25], ["Bi", "2f", 0.5, 0.8748, 0.25], ["Sb", "2f", 0.5, 0.3752, 0.25]], "relaxed_in": "r²SCAN+rVV10", "before_relaxation": {"source": "a calculated one from the Alexandria database", "space_group": "P2/c", "cell": {"a": 7.72, "b": 8.933, "c": 7.718, "beta": 109.49}, "sites": [["Y", "4g", 0.2517, 0.1276, 0.0027], ["Y", "4g", 0.2546, 0.3776, 0.4994], ["Bi", "2e", 0, 0.1251, 0.25], ["Bi", "2e", 0, 0.6249, 0.25], ["Bi", "2f", 0.5, 0.8747, 0.25], ["Sb", "2f", 0.5, 0.3753, 0.25]]}}, "values": {"formation_energy_eV_per_atom": -1.206, "energy_above_hull_meV_per_atom": 1, "cohesive_energy_eV_per_atom": 4.68, "band_gap_eV": 0.0, "states_at_fermi_level_per_eV_per_atom": 0.11, "unenhanced_sommerfeld_coefficient_mJ_per_K2_per_mol_of_atoms": 0.27, "density_g_per_cm3": 7.46, "volume_Å3_per_atom": 30.74, "magnetic_order": "none", "formation_energy_with_spin_orbit_eV_per_atom": -1.192, "band_gap_with_spin_orbit_eV": 0.0, "states_at_fermi_level_with_spin_orbit_per_eV_per_atom": 0.14, "dimensions_of_bonding": 3, "is_polar": false, "nearest_neighbours_Å": {"Y–Sb": 3.11, "Y–Bi": 3.13}, "neighbours": {"Y1": "1 Sb at 3.11 Å and 5 Bi (2 at 3.13, 2 at 3.14 and 1 at 3.16 Å)", "Y2": "2 Sb at 3.11 Å and 4 Bi (2 at 3.13 and 2 at 3.16 Å)", "Bi1": "6 Y (2 at 3.13 and 4 at 3.16 Å) [octahedron]", "Bi2": "6 Y (4 at 3.13 and 2 at 3.16 Å) [octahedron]", "Bi3": "6 Y (2 at 3.13 and 4 at 3.14 Å) [octahedron]", "Sb": "6 Y at 3.11 Å [octahedron]"}, "lowest_mixture_of_other_formulas": [{"formula": "YBi", "space_group": "Fm-3m", "share_of_atoms": 0.688, "formation_energy_eV_per_atom": -1.141, "structure_is_from": "the Materials Project"}, {"formula": "Y5BiSb4", "space_group": "R-3m", "share_of_atoms": 0.312, "formation_energy_eV_per_atom": -1.352, "structure_is_by_analogy": true}], "energy_above_that_mixture_meV_per_atom": 1}, "notes_on_the_results": {"notes": ["The relaxed crystal is itself among the listed phases, one from Alexandria.", "No lower state came from starting with parallel spins.", "Its electrons could fill whole bands, but these overlap the next by at least 0.94 eV."], "on_the_method": {"known_error": "On compounds with a large volume per atom in our tests, it missed measured formation enthalpies by 0.06 eV per atom and volumes by 1.7% on average. Its competing phases and elements may have used any of our builds. Put on one zero, their energies agreed within 0.13 meV per atom in nine of ten, but about one magnetic run in fifty ended in another state."}}, "run_times": {"relaxation_and_ground_state": ["The learned potential PET-MAD, first guess at the structure, which DFT may not use (16 atoms): 10 s on 4 vCPUs (AMD EPYC).", "Our DFT code, r²SCAN+rVV10 single point, 5 runs (16 atoms): from 6 s (60 k-points, light settings) to 22 s (192 k-points) on 16 vCPUs (AMD EPYC), summing to 61 s.", "Our DFT code, r²SCAN+rVV10 relaxation (16 atoms, 72 k-points, 5 steps): 18 s on 16 vCPUs (AMD EPYC).", "Our DFT code, r²SCAN+rVV10 single point with band energies (16 atoms, 5×5×5 k-mesh, bands at 158 k-points): 29 s on 16 vCPUs (AMD EPYC).", "Our DFT code, r²SCAN+rVV10 single point with density of states (16 atoms, 40 k-points, 320-point k-mesh for the density of states): 17 s on 16 vCPUs (AMD EPYC).", "Our DFT code, r²SCAN+rVV10+SOC single point with density of states (16 atoms, 40 k-points, 320-point k-mesh for the density of states): 67 s on 16 vCPUs (AMD EPYC).", "Together these used 52 vCPU-minutes."]}}